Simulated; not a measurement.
{"formula": "Cs4AuI2Br", "space_group": "P2/m", "property": "refractive index and optical absorption", "method": {"name": "r²SCAN+rVV10 by independent particles, moved to HSE06's gap, without excitons, local fields, phonons or spin–orbit coupling", "program": "dft", "known_error": "In our tests on 54 crystals with direct gaps over 1.2 eV, it missed the refractive index measured below the gap by 3% on average, while Abbe numbers were about a quarter too high, and absorption near the edge was often only half the measured."}, "notes": ["The onsets share the error of HSE06's gap. In our tests on 150 semiconductors to which it gave 1 to 4 eV, HSE06 missed the measured gap by 0.3 eV on average, and was up to about 1 eV too narrow in ionic ones.", "Coordinates of k are in the reciprocal axes of the conventional cell.", "The remaining notes are on the crystal's structure and ground state.", "In our tests on compounds of Rh, Ir, Pd, Pt or Au with oxygen or a halogen, the gap in r²SCAN+rVV10 was typically 30 to 50% narrower than HSE06's, which may itself be too wide."], "caution": "Some of these results are doubtful; see the notes after them.", "structure": {"cell": {"a": 9.104, "b": 5.25, "c": 9.084, "beta": 109.45}, "sites": [["Cs", "2m", 0.2557, 0, 0.7687], ["Cs", "2n", 0.2436, 0.5, 0.2314], ["Au", "1a", 0, 0, 0], ["I", "1f", 0, 0.5, 0.5], ["I", "1g", 0.5, 0, 0.5], ["Br", "1e", 0.5, 0.5, 0]], "relaxed_in": "r²SCAN+rVV10", "starting_structure": "a calculated one from the Alexandria database"}, "values": {"refractive_index_at_long_wavelengths": 1.79, "electronic_permittivity": 3.19, "refractive_index_at_589_nm": 1.85, "birefringence_at_long_wavelengths": 0.003, "birefringence_at_589_nm": 0.005, "abbe_number": 17, "onset_of_direct_absorption_at_1_per_μm_eV": 4.03, "onset_above_band_gap_eV": 0.06, "onset_of_direct_absorption_at_10_per_μm_eV": 4.11, "direct_absorption_at_589_nm_per_μm": 0, "efficiency_of_an_ideal_solar_cell_0.5_μm_thick_by_direct_absorption_percent": 0.0}, "ground_state": {"method": "r²SCAN+rVV10", "program": "dft", "energy_above_hull_meV_per_atom": 63, "magnetic_order": "none"}, "notes_on_the_results": {"notes": ["Every transition is moved up by 0.31 eV, which makes the least direct gap 4.03 eV, as in HSE06. The band gap in HSE06 is 3.97 eV, and without phonons nothing is absorbed between the two.", "The transition across r²SCAN+rVV10's least direct gap, at the zone-boundary point k = (0.5, 0.5, 0), is allowed: its Kane energy 2|p|²/m is 1.83 eV, as a mean over polarisations.", "The polarisations' onsets lie close together: their spread, from where one reaches 1 per μm to where all do, is 0.08 eV.", "Up to 11 eV, the mean ε₂, smoothed by 0.1 eV, has peaks of 3.6 at 4.7 eV, 2.8 at 5.5 eV, 2.8 at 7.1 eV and 3.5 at 8.8 eV.", "Spin–orbit coupling, which is left out, narrows the least direct gap by 0.07 eV, and may move the onsets by as much."]}, "run_times": {"this_property": ["HSE06 single point with band energies (8 atoms, 12 k-points, bands at 6 k-points): 12 s on 16 vCPUs (AMD EPYC).", "r²SCAN+rVV10 single point with independent-particle optics (8 atoms, 48 k-points, 115 bands, k·p interpolation between the k-points): 70 s on 4 vCPUs (Intel Xeon).", "r²SCAN+rVV10 single point with independent-particle optics (8 atoms, 48 k-points, 1 k-point for the optics, 30 empty bands): 28 s on 4 vCPUs (AMD EPYC).", "Together these used 9.7 vCPU-minutes."]}}